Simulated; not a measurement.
{"formula": "HfAs2O7", "space_group": "P2_1/c", "property": "band gap", "method": {"name": "HSE06, without phonons or spin–orbit coupling, but for the values that name the coupling", "program": "dft"}, "notes": ["The change that spin–orbit coupling makes to the gap is from HSE06 made self-consistent with it."], "values": {"band_gap_eV": 6.25, "gap_type": "direct", "valence_top_at": "Γ", "conduction_bottom_at": "Γ", "least_direct_gap_eV": 6.25, "band_gap_with_spin_orbit_eV": 6.25, "least_direct_gap_with_spin_orbit_eV": 6.25}, "structure": {"cell": {"a": 5.423, "b": 13.27, "c": 10.186, "beta": 121.48}, "sites": [["Hf", "4e", 0.1314, 0.1531, 0.345], ["As", "4e", 0.2828, 0.6865, 0.5653], ["As", "4e", 0.3901, 0.0204, 0.69], ["O", "4e", 0.0191, 0.6768, 0.3828], ["O", "4e", 0.1395, 0.5282, 0.2186], ["O", "4e", 0.1822, 0.7457, 0.1666], ["O", "4e", 0.2676, 0.1197, 0.5729], ["O", "4e", 0.3294, 0.5623, 0.6314], ["O", "4e", 0.4036, 0.2233, 0.9112], ["O", "4e", 0.4621, 0.0665, 0.3649]], "relaxed_in": "r²SCAN", "starting_structure": "a guess, made by putting other elements into another crystal's structure, and relaxing or resizing it with learned potentials"}, "ground_state": {"method": "r²SCAN", "program": "dft", "energy_above_hull_meV_per_atom": 0, "band_gap_eV": 4.98, "band_gap_with_spin_orbit_eV": 4.99, "magnetic_order": "none"}, "notes_on_the_results": {"on_the_method": {"known_error": "In our tests on 19 crystals other than halides to which it gave over 6 eV, HSE06 missed the measured gap, mostly an edge of absorption, by 0.65 eV on average, and was usually too narrow."}}, "run_times": {"this_property": ["HSE06 single point with band energies (40 atoms, 12 k-points, bands at 6 k-points): 36 s on 32 vCPUs (AMD EPYC).", "HSE06 single point (40 atoms, 6 k-points): 20 s on 16 vCPUs (AMD EPYC).", "HSE06+SOC single point (40 atoms, 6 k-points): 94 s on 32 vCPUs (AMD EPYC).", "Together these used 75 vCPU-minutes."]}}